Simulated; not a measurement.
{"material": "amorphous Co₇₄B₁₉C₇", "nominal_atomic_percent": {"B": 19.0, "C": 7.0, "Co": 74.0}, "how_its_cells_were_made": "The learned potential PET-OMat-S 1.0 cooled 4 melts of about 100 atoms (starting temperature 2400 to 2500 K) at 67 to 69 K/ps, with its pressure corrected to DFT's, to 45% of their starting temperature, and then to 300 K in a few ps. VASP, in r²SCAN at one k-point, with collinear spin from a ferromagnetic start, then relaxed each glass's atoms and volume at 0 K. So fast a quench leaves more disorder than a real glass has, and the composition may really crystallise or unmix.", "cell": "Number 2 of 4. One cell's values scatter about the glass's.", "atoms_in_the_cell": {"B": 19, "C": 7, "Co": 75}, "structure": {"method": "A learned potential's quench, relaxed in r²SCAN by VASP.", "cubic_cell_side_angstrom": 9.845, "positions_angstrom": {"B": [[0.24, 6.32, 0.28], [2.29, 0.22, 3.51], [9.51, 9.12, 4.74], [5.43, 9.69, 9.15], [8.25, 7.63, 7.14], [6.42, 7.06, 1.1], [7.95, 4.41, 2.85], [3.08, 7.66, 0.39], [3.56, 1.13, 8.06], [9.45, 6.66, 3.06], [6.17, 0.21, 2.03], [3.82, 2.47, 2.45], [8.42, 3.43, 5.92], [9.12, 9.19, 1.25], [4.19, 8.01, 3.22], [6.15, 0.33, 6.17], [1.21, 3.94, 3.83], [1.04, 9.01, 8.43], [6.93, 7.53, 4.4]], "C": [[5.9, 2.97, 0.13], [3.16, 5.1, 1.41], [5.11, 5.59, 5.93], [1.28, 3.37, 7.31], [9.05, 1.71, 8.82], [1.93, 6.27, 7.15], [0.79, 1.96, 1.56]], "Co": [[2.4, 9.59, 6.96], [2.72, 9.72, 9.44], [6.48, 0.65, 4.05], [7.64, 9.03, 5.59], [6.04, 8.2, 2.72], [6.77, 4.78, 5.1], [4.48, 3.32, 8.52], [8.86, 9.0, 8.98], [9.64, 9.13, 6.77], [2.72, 4.61, 7.59], [6.66, 2.4, 5.88], [0.61, 5.13, 6.47], [0.39, 0.72, 0.2], [4.2, 0.87, 5.58], [5.54, 1.33, 7.74], [5.27, 8.66, 5.0], [5.11, 6.38, 4.18], [4.51, 8.86, 7.24], [7.22, 1.42, 9.54], [8.32, 8.75, 3.16], [6.08, 5.24, 0.31], [5.82, 4.53, 2.7], [2.32, 2.49, 9.21], [7.46, 6.28, 2.95], [4.27, 0.41, 3.16], [8.88, 7.02, 5.11], [4.25, 3.68, 0.97], [8.17, 5.41, 6.98], [8.05, 1.05, 1.96], [2.55, 7.57, 8.32], [6.86, 3.54, 8.25], [8.55, 5.06, 9.37], [9.32, 3.31, 7.76], [8.79, 1.2, 4.73], [5.38, 5.48, 7.89], [8.62, 7.26, 1.14], [1.27, 7.56, 5.95], [2.75, 2.33, 6.65], [2.69, 4.32, 5.25], [5.79, 2.13, 1.99], [1.12, 4.73, 9.36], [6.4, 7.02, 6.35], [2.47, 2.25, 3.95], [7.33, 6.92, 8.85], [7.35, 2.83, 3.71], [4.82, 3.79, 6.29], [3.55, 5.63, 9.51], [1.81, 6.31, 1.64], [0.41, 0.43, 2.71], [3.67, 6.72, 6.32], [6.79, 9.03, 7.87], [7.52, 3.51, 1.15], [9.62, 2.79, 2.96], [9.12, 4.71, 4.42], [2.52, 1.21, 1.6], [2.62, 8.63, 2.14], [4.39, 6.65, 1.74], [1.23, 0.52, 5.14], [2.97, 8.51, 4.7], [4.59, 9.1, 1.05], [9.57, 2.95, 0.35], [0.87, 8.14, 3.52], [0.77, 1.27, 7.7], [9.56, 5.04, 1.87], [4.91, 2.73, 4.2], [0.95, 8.18, 0.43], [1.33, 5.94, 4.07], [0.56, 2.85, 5.51], [5.03, 7.56, 9.23], [0.09, 6.92, 8.15], [1.8, 3.63, 1.74], [8.08, 1.16, 7.22], [3.51, 4.59, 3.18], [4.52, 1.44, 0.12], [6.98, 8.94, 0.58]]}}, "density": {"method": "The volume that VASP's r²SCAN gave after the learned potential's quench.", "known_error": "Against 31 measured amorphous metals it was 3% high on average, and its root-mean-square error in a change was 9%.", "g_per_cm3": 8.19}}